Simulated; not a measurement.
{"formula": "LiCeSn2", "space_group": "Cmcm", "property": "orbital make-up of the electronic states", "method": {"name": "r²SCAN, with Löwdin's projections of the states", "program": "our DFT code", "known_error": "In our tests on 61 crystals, our DFT code and VASP agreed within 0.05 eV on a centre and 1 point on a share nine times in ten, but another choice of orbitals often changes a share by 10 to 60% of itself, and typically moves a centre by 0.1 eV, or by 0.3 for an early metal's d and 0.7 for a metal's p."}, "notes": ["Our DFT code projects the states on free atoms' orbitals, made orthogonal by Löwdin's method, and our own script averages over energy, so counts and shares are approximate.", "A shell's centre is the mean energy of the middle 80% of its filled states, over all its element's atoms, and its marks are the means around their 10% and 90% points. Its count includes its share of the bonds, so a formally empty shell has one too.", "Energies are from the Fermi level, and states are counted down to −12 eV, or −17 for Ce 5d, Sn 5s and Sn 5p. A shell may have gaps between its marks, so its centre is a mean and needn't be a level. Weight in a distant band can pull a mark far out, and the centre too.", "Densities of states are of both spins, and are converged to about 5%, except beside narrow peaks and in dips. Those at the Fermi level are averaged over about 0.1 eV, so beside a steep edge they take in its tail.", "The rest of the states lies in shells that aren't named, such as most elements' outer s, or in no orbital, as between the atoms. Most metals' empty p shells aren't projected on, so their neighbours' counts and shares take in part of that weight.", "The d shell of Ce is wide enough to take in part of the neighbours' states, so its weight in the filled states and at the Fermi level can be too high.", "These states are calculated without spin–orbit coupling, which would split Ce 4f and Sn 5p.", "The remaining notes are on the crystal's structure and ground state.", "A real form can lie above another if it is made at high pressure or temperature. DFT can also misrank two forms, as r²SCAN puts rutile above anatase, and hcp Co above bcc.", "r²SCAN leaves the 4f electron of trivalent Ce at the Fermi level, which can make an insulator a metal. A partly filled 4f shell has several states in r²SCAN, and a calculation can end in one that is up to 0.1 eV per atom above the lowest.", "r²SCAN can give a metal moments that are too large, or that the real one lacks, and can choose the wrong order."], "caution": "The crystal's structure or ground state is in some doubt; see the notes after the results.", "values": {"filled_shells": {"Ce 5d": {"electrons_per_atom": 2.1, "centre_eV": -2.11, "lower_mark_eV": -6.5, "upper_mark_eV": -0.6}, "Ce 4f": {"electrons_per_atom": 1.2, "centre_eV": -0.66, "lower_mark_eV": -1.3, "upper_mark_eV": -0.3}, "Sn 5s": {"electrons_per_atom": 1.4, "centre_eV": -7.62, "lower_mark_eV": -9.5, "upper_mark_eV": -4.2}, "Sn 5p": {"electrons_per_atom": 2.9, "centre_eV": -2.51, "lower_mark_eV": -5.8, "upper_mark_eV": -1.0}}, "states_at_the_fermi_level_per_eV_per_atom": 0.38, "mean_states_per_eV_per_atom_in_ranges_from_the_fermi_level": {"−1.5 to 0 eV": 0.55, "−0.3 to 0 eV": 0.28, "0 to 0.3 eV": 0.76, "0 to 1.5 eV": 2.13}, "shares_at_the_fermi_level_percent": {"Ce 4f": 35, "Sn 5p": 29, "Ce 5d": 28, "Sn 5s": 4, "the rest": 4}, "states_at_the_fermi_level_per_eV_per_atom_of_its_element": {"Ce 5d": 0.43, "Ce 4f": 0.54, "Sn 5s": 0.033, "Sn 5p": 0.22}}, "structure": {"cell": {"a": 4.559, "b": 19.09, "c": 4.555}, "sites": [["Li", "4c", 0, 0.176, 0.25], ["Ce", "4c", 0, 0.3927, 0.25], ["Sn", "4c", 0, 0.0433, 0.25], ["Sn", "4c", 0, 0.7502, 0.25]], "relaxed_in": "r²SCAN", "starting_structure": "a calculated one from the Materials Project"}, "ground_state": {"method": "r²SCAN", "program": "our DFT code", "energy_above_hull_meV_per_atom": 6, "magnetic_order": "antiferromagnetic", "kind_of_order_is_decided_in_this_method": false}, "notes_on_the_results": {"notes": ["Within 1.5 eV of the Fermi level the density of states, per eV and atom and averaged over about 0.1 eV, is highest (4.80) at +1.25 eV. It stays above half of that from +1.02 to +1.48 eV. Within 1.5 eV of the Fermi level it is lowest (0.26) at −0.20 eV.", "The remaining notes are on the crystal's structure and ground state.", "The crystal lies 6 meV per atom above another structure of this formula, one built by analogy with a form of LiCeGe₂, in space group Pnma.", "The magnetic order is undecided, since the lowest states are too close to rank with confidence."]}, "run_times": {"this_property": ["Our DFT code, r²SCAN single point with density of states (16 atoms, 192 k-points, 900-point k-mesh for the density of states, spin-polarised): 1.7 min on 16 vCPUs (AMD EPYC)."]}}